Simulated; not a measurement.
{"formula": "SrCa2Mg", "space_group": "P4/mmm", "property": "electric field gradients and quadrupole couplings", "method": {"name": "r²SCAN", "program": "dft", "known_error": "In our tests on 74 crystals, 83 quadrupole couplings of various elements lay typically 10% from the measured ones, and within 25% four times in five, though small ones can be far off."}, "notes": ["The gradients are for atoms at rest. Vzz is the tensor's principal value of largest size. A coupling is the size of eQVzz/h, for the isotope's tabulated quadrupole moment Q (Stone, IAEA, INDC(NDS)-0833, 2021)."], "caution": "Some of these results are doubtful; see the notes after them.", "structure": {"cell": {"a": 4.028, "c": 9.987}, "sites": [["Sr", "1a", 0, 0, 0], ["Ca", "2h", 0.5, 0.5, 0.304], ["Mg", "1b", 0, 0, 0.5]], "relaxed_in": "r²SCAN", "starting_structure": "a calculated one from the Alexandria database"}, "values": {"sites": {"Sr": {"Vzz_1e21_V_per_m2": -1.86, "asymmetry": 0.0, "isotope": "87Sr", "quadrupole_coupling_size_MHz": 13.7, "highest_NQR_line_MHz": 2.29}, "Ca": {"Vzz_1e21_V_per_m2": 0.05, "asymmetry": 0.0, "isotope": "43Ca", "quadrupole_coupling_size_MHz": 0.045, "highest_NQR_line_MHz": 0.01}, "Mg": {"Vzz_1e21_V_per_m2": 0.19, "asymmetry": 0.0, "Vzz_axis": "along c", "isotope": "25Mg", "quadrupole_coupling_size_MHz": 0.914, "highest_NQR_line_MHz": 0.274}}}, "ground_state": {"method": "r²SCAN", "program": "dft", "energy_above_hull_meV_per_atom": 34, "magnetic_order": "none"}, "notes_on_the_results": {"notes": ["At Sr and Ca, a coarser mesh of k-points may change the gradient by up to a quarter, or by 0.04 × 10²¹ V/m² where it is small."]}, "run_times": {"this_property": ["r²SCAN single point with electric field gradients (4 atoms, 6,272 k-points): 21 s on 16 vCPUs (Intel Xeon).", "r²SCAN single point with electric field gradients (4 atoms, 2,400 k-points): 23 s on 4 vCPUs (Intel Xeon).", "Together these used 7.1 vCPU-minutes."]}}